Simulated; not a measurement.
{"formula": "Ni2Pt3Zn4", "space_group": "C2/m", "property": "plasma frequency and Fermi velocity", "method": {"name": "r²SCAN", "program": "The DFT code and BoltzTraP2 26.3.1", "known_error": "In our tests on 28 metals, its plasma frequencies missed the measured ones by 13% in the median and were mostly too high, most of all in the magnets Fe and FeSn, at 1.7 and 2.6 times the measured."}, "notes": ["BoltzTraP2 interpolated the bands from 15806 irreducible k-points. The sums over the Fermi surface are at 300 K, without spin–orbit coupling. The plasma frequency is Drude's, unscreened. All electrons are taken to have one mean free path λ, which isn't calculated. Correlations that make electrons heavier are left out.", "These are the figures of the magnetic order that is given, and can change much with that order."], "caution": "The crystal's structure or ground state is in some doubt; see the notes after the results.", "values": {"plasma_frequency_eV": 4.67, "rms_fermi_velocity_1e5_m_per_s": 5.34, "resistivity_times_mean_free_path_1e-16_ohm_m2": 13.5, "lowest_plasma_frequency_eV": 4.24, "highest_plasma_frequency_eV": 5.29, "resistivity_times_mean_free_path_along_best_axis_1e-16_ohm_m2": 11.8, "resistivity_times_mean_free_path_along_worst_axis_1e-16_ohm_m2": 15.9}, "structure": {"cell": {"a": 8.237, "b": 3.82, "c": 7.923, "beta": 105.36}, "sites": [["Ni", "4i", 0.3334, 0, 0.7803], ["Pt", "2a", 0, 0, 0], ["Pt", "4i", 0.3305, 0, 0.4266], ["Zn", "4i", 0.0058, 0, 0.3315], ["Zn", "4i", 0.3338, 0, 0.1054]], "relaxed_in": "r²SCAN", "starting_structure": "a calculated one from the Alexandria database"}, "ground_state": {"method": "r²SCAN", "program": "dft", "energy_above_hull_meV_per_atom": 88, "magnetic_order": "antiferromagnetic", "kind_of_order_is_decided_in_this_method": false}, "notes_on_the_results": {"notes": ["The plasma frequency is 5.29 eV at 19° from a, 4.41 along b and 4.24 at 19° from the normal to the ab plane, with a root mean square of 4.67. On their own k-mesh, these sums have 0.39 states per eV and atom at the Fermi level.", "The resistivity times λ is 11.8 × 10⁻¹⁶ Ω m² at 15° from a, 13.4 along b and 15.9 at 15° from the normal to the ab plane, with a harmonic mean of 13.5.", "The remaining notes are on the crystal's structure and ground state.", "The magnetic order is undecided, since the lowest states are too close to rank with confidence. DFT often gives a metal weak moments that the real one lacks, so this one's may not be real."]}, "run_times": {"this_property": ["r²SCAN single point with band energies, 69 runs (18 atoms, 392 k-points, spin-polarised): from 39 s (bands at 82 k-points) to 2.2 min (bands at 396 k-points) on 16 vCPUs, summing to 1.8 h.", "BoltzTraP2, band interpolation and Boltzmann transport, 4 runs (18 atoms, 18 bands): from 5 s (82 irreducible k-points) to 27 s (1,968 irreducible k-points) on 4 vCPUs (AMD EPYC), summing to 52 s.", "BoltzTraP2, band interpolation and Boltzmann transport, 2 runs (18 atoms, 18 bands): 92 s (5,811 irreducible k-points) and 19 min (15,806 irreducible k-points) on 32 vCPUs (AMD EPYC).", "Together these used 40 vCPU-hours."]}}